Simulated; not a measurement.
{"formula": "NaBaAgSnSe4", "space_group": "I-4", "property": "orbital make-up of the electronic states", "method": {"name": "r²SCAN+rVV10, with Löwdin's projections of the states", "program": "our DFT code", "known_error": "In our tests on 61 crystals, our DFT code and VASP agreed within 0.05 eV on a centre and 1 point on a share nine times in ten, but another choice of orbitals often changes a share by 10 to 60% of itself, and typically moves a centre by 0.1 eV, or by 0.3 for an early metal's d and 0.7 for a metal's p."}, "notes": ["Our DFT code projects the states on free atoms' orbitals, made orthogonal by Löwdin's method, and our own script averages over energy, so counts and shares are approximate.", "A shell's centre is the mean energy of the middle 80% of its filled states, over all its element's atoms, and its marks are the means around their 10% and 90% points. Its count includes its share of the bonds, so a formally empty shell has one too.", "Energies are from the valence-band top, and states are counted down to −12 eV, or −17 for Ba 5p, Sn 5s, Sn 5p and Se 4p. A shell may have gaps between its marks, so its centre is a mean and needn't be a level. Weight in a distant band can pull a mark far out, and the centre too.", "The shares of the highest filled and the lowest empty state are means over any states that are degenerate with them. Those within 0.3 eV can differ, since a flatter band nearby can outweigh that state.", "The empty d shell of Ba is projected on for the shares, and not for the counts.", "The d shell of Ba is wide enough to take in part of the neighbours' states, so its weight in the filled states can be too high.", "These states are calculated without spin–orbit coupling, which would split Ba 5p, Se 4p and Sn 5p.", "The remaining notes are on the crystal's structure and ground state.", "r²SCAN+rVV10 puts Cu's and Ag's filled d levels too high, so such a compound's gap is typically 0.6 to 1.1 eV too narrow, and can close."], "caution": "Some of these results are doubtful; see the notes after them.", "structure": {"cell": {"a": 7.429, "c": 8.273}, "sites": [["Na", "2a", 0, 0, 0], ["Ag", "2b", 0, 0, 0.5], ["Ba", "2c", 0, 0.5, 0.25], ["Sn", "2d", 0, 0.5, 0.75], ["Se", "8g", 0.1917, 0.2919, 0.5791]], "relaxed_in": "r²SCAN+rVV10", "starting_structure": "a calculated one from the Open Quantum Materials Database"}, "values": {"filled_shells": {"Ag 4d": {"electrons_per_atom": 9.8, "centre_eV": -3.56, "lower_mark_eV": -4.4, "upper_mark_eV": -1.8}, "Ba 5p": {"electrons_per_atom": 6.0, "centre_eV": -13.29, "lower_mark_eV": -13.8, "upper_mark_eV": -12.5}, "Sn 5s": {"electrons_per_atom": 1.2, "centre_eV": -8.48, "lower_mark_eV": -13.8, "upper_mark_eV": -6.4}, "Sn 5p": {"electrons_per_atom": 2.1, "centre_eV": null, "lower_mark_eV": null, "upper_mark_eV": -2.6}, "Se 4p": {"electrons_per_atom": 4.9, "centre_eV": -2.57, "lower_mark_eV": -4.9, "upper_mark_eV": -1.1}}, "shares_within_0.3_eV_of_the_valence_band_top_percent": {"Se 4p": 72, "Ag 4d": 21, "Sn 5p": 1, "Sn 5s": 1, "Ba 5d": 1, "the rest": 4}, "shares_within_0.3_eV_of_the_conduction_band_bottom_percent": {"Se 4p": 32, "Sn 5s": 15, "Ba 5d": 2, "the rest": 50}, "shares_of_the_highest_filled_state_percent": {"Se 4p": 75, "Ag 4d": 20, "Sn 5s": 2, "Ba 5d": 1, "the rest": 2}, "shares_of_the_lowest_empty_state_percent": {"Se 4p": 24, "Sn 5s": 13, "Ba 5d": 1, "the rest": 62}}, "ground_state": {"method": "r²SCAN+rVV10", "program": "our DFT code", "energy_above_hull_meV_per_atom": 8, "magnetic_order": "none"}, "notes_on_the_results": {"notes": ["Part of Sn 5p lies far down, among the s bands, which pull its lower mark down to −13.0 eV, and can pull its centre too, which comes out at −5.62 eV, so neither is given as a value.", "The highest energy at which Ba 5p holds most of the states is −13.20 eV, with no empty range between that and the next filled states.", "The rest of the states lies in shells that aren't named, such as most elements' outer s, or in no orbital, as between the atoms. At the conduction-band bottom it is so large that the named shells are a poor description. Most metals' empty p shells aren't projected on, so their neighbours' counts and shares take in part of that weight."]}, "run_times": {"this_property": ["Our DFT code, r²SCAN+rVV10 single point with density of states, 2 runs (8 atoms, 5×5×5 k-mesh, 11×11×11 k-mesh for the density of states): 24 to 54 s each on 16 vCPUs.", "Of these, the runs added for the analysis of the shells (methods run: r²SCAN+rVV10) used 14 vCPU-minutes.", "Of these, the runs added for the analysis of the band edges (methods run: r²SCAN+rVV10) used 6.4 vCPU-minutes.", "A calculation may also rest on runs that weren't added for it."]}}